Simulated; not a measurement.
{"formula": "Ti4Ta4W3", "space_group": "C2/m", "property": "plasma frequency and Fermi velocity", "method": {"name": "r²SCAN", "program": "The DFT code and BoltzTraP2 26.3.1", "known_error": "In our tests on 28 metals, its plasma frequencies missed the measured ones by 13% in the median and were mostly too high, most of all in the magnets Fe and FeSn, at 1.7 and 2.6 times the measured."}, "notes": ["BoltzTraP2 interpolated the bands from 2344 irreducible k-points. The sums over the Fermi surface are at 300 K, without spin–orbit coupling. The plasma frequency is Drude's, unscreened. All electrons are taken to have one mean free path λ, which isn't calculated. Correlations that make electrons heavier are left out.", "These are the figures of the magnetic order that is given, and can change much with that order."], "caution": "The crystal's structure or ground state is in some doubt; see the notes after the results.", "values": {"plasma_frequency_eV": 3.33, "rms_fermi_velocity_1e5_m_per_s": 2.86, "resistivity_times_mean_free_path_1e-16_ohm_m2": 13.9, "lowest_plasma_frequency_eV": 2.49, "highest_plasma_frequency_eV": 3.93, "resistivity_times_mean_free_path_along_best_axis_1e-16_ohm_m2": 10.3, "resistivity_times_mean_free_path_along_worst_axis_1e-16_ohm_m2": 23.1}, "structure": {"cell": {"a": 29.14, "b": 4.541, "c": 2.834, "beta": 95.25}, "sites": [["Ti", "4i", 0.091, 0, 0.7831], ["Ti", "4i", 0.2748, 0, 0.0584], ["Ta", "4i", 0.1811, 0, 0.4591], ["Ta", "4i", 0.454, 0, 0.65], ["W", "2a", 0, 0, 0], ["W", "4i", 0.3646, 0, 0.8647]], "relaxed_in": "r²SCAN", "starting_structure": "a calculated one from the Alexandria database"}, "ground_state": {"method": "r²SCAN", "program": "dft", "energy_above_hull_meV_per_atom": 52, "magnetic_order": "antiferromagnetic", "kind_of_order_is_decided_in_this_method": false}, "notes_on_the_results": {"notes": ["The plasma frequency is 3.93 eV along c, 3.41 along b and 2.49 normal to the bc plane, with a root mean square of 3.33. On their own k-mesh, these sums have 0.88 states per eV and atom at the Fermi level.", "The resistivity times λ is 10.3 × 10⁻¹⁶ Ω m² at 2° from c, 13.3 along b and 23.1 at 2° from the normal to the bc plane, with a harmonic mean of 13.9.", "The remaining notes are on the crystal's structure and ground state.", "The magnetic order is undecided, since the lowest states are too close to rank with confidence. DFT often gives a metal weak moments that the real one lacks, so this one's may not be real."]}, "run_times": {"this_property": ["r²SCAN single point with band energies, 11 runs (11 atoms, 504 k-points, spin-polarised): from 62 s (bands at 432 k-points) to 2.0 min (bands at 586 k-points) on 16 vCPUs (AMD EPYC), summing to 17 min.", "BoltzTraP2, band interpolation and Boltzmann transport, 4 runs (11 atoms, 24 bands): from 5 s (314 irreducible k-points) to 30 s (2,344 irreducible k-points) on 4 vCPUs, summing to 54 s.", "Together these used 4.6 vCPU-hours."]}}